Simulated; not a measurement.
{"formula": "Sr3Ni3Zn", "space_group": "Cmcm", "property": "electric field gradients and quadrupole couplings", "method": {"name": "r²SCAN", "program": "our DFT code", "known_error": "In our tests on 74 crystals, 83 quadrupole couplings of various elements lay typically 10% from the measured ones, and within 25% four times in five, though small ones can be far off."}, "notes": ["The gradients are for atoms at rest. Vzz is the tensor's principal value of largest size. A coupling is the size of eQVzz/h, for the isotope's tabulated quadrupole moment Q (Stone, IAEA, INDC(NDS)-0833, 2021). A site's number counts its element's sites in the structure's order."], "caution": "Some of these results are doubtful; see the notes after them.", "values": {"sites": {"Sr1": {"Vzz_1e21_V_per_m2": 4.39, "asymmetry": 0.43, "isotope": "87Sr", "quadrupole_coupling_size_MHz": 32.3, "highest_NQR_line_MHz": 5.31}, "Sr2": {"Vzz_1e21_V_per_m2": 7.08, "asymmetry": 0.67, "isotope": "87Sr", "quadrupole_coupling_size_MHz": 52.2, "highest_NQR_line_MHz": 8.37}, "Ni1": {"Vzz_1e21_V_per_m2": -2.32, "asymmetry": 0.75, "isotope": "61Ni", "quadrupole_coupling_size_MHz": 9.1, "highest_NQR_line_MHz": 4.97}, "Ni2": {"Vzz_1e21_V_per_m2": 2.54, "asymmetry": 0.7, "isotope": "61Ni", "quadrupole_coupling_size_MHz": 9.94, "highest_NQR_line_MHz": 5.36}, "Zn": {"Vzz_1e21_V_per_m2": -6.97, "asymmetry": 0.7, "Vzz_axis": "along a", "isotope": "67Zn", "quadrupole_coupling_size_MHz": 20.6, "highest_NQR_line_MHz": 5.72}}}, "structure": {"cell": {"a": 4.34, "b": 10.981, "c": 13.302}, "sites": [["Sr", "4c", 0, 0.0137, 0.25], ["Sr", "8f", 0, 0.271, 0.606], ["Ni", "4c", 0, 0.3426, 0.25], ["Ni", "8f", 0, 0.4403, 0.081], ["Zn", "4a", 0, 0, 0]], "relaxed_in": "r²SCAN", "starting_structure": "a calculated one from the Alexandria database"}, "ground_state": {"method": "r²SCAN", "program": "our DFT code", "energy_above_hull_meV_per_atom": 76, "magnetic_order": "none"}, "notes_on_the_results": {"notes": ["The gradient at Ni1 and Ni2 is less sure than the known error says. In our repeats of gradients over 0.3 × 10²¹ V/m² that passed our other checks, our DFT code's and VASP's sizes differed by over a quarter at 17 of 48 sites of Ni and 12 of 44 of Ir, against 4% of all others.", "At Sr1, Sr2, Ni1 and Ni2, a coarser mesh of k-points may change the gradient by up to a quarter, or by 0.04 × 10²¹ V/m² where it is small."]}, "run_times": {"this_property": ["Our DFT code, r²SCAN single point with electric field gradients, 2 runs (14 atoms): 17 s (324 k-points) and 29 s (648 k-points) on 16 vCPUs (AMD EPYC)."]}}